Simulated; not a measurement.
{"formula": "SrBi6O4(PO4)4", "space_group": "P-1", "property": "point defect", "of": {"defect": "O vacancy", "site": ["O", "2i", 0.3226, 0.9057, 0.9011]}, "method": {"name": "HSE06 supercell at one k-point, with the atoms held where r²SCAN left them after a search in PBEsol, and corrected for its size", "program": "VASP 6.6.1, with our DFT code for the band gap and the permittivities, and pydefect 0.10.1 for the correction", "known_error": "Seven anion vacancies' levels were 0.5 eV from measured ones on average."}, "notes": ["In such a compound of Bi, HSE06's gap may be too wide as well as too narrow, and the levels' depths err with it.", "The remaining notes are on the crystal's structure and ground state.", "With spin–orbit coupling a gap in r²SCAN is usually too narrow, so it needn't be nearer the real one than the gap without."], "caution": "Some of these results are doubtful; see the notes after them.", "structure": {"cell": {"a": 6.979, "b": 7.625, "c": 9.215, "alpha": 107.25, "beta": 93.22, "gamma": 112.18}, "sites": [["Sr", "1a", 0, 0, 0], ["Bi", "2i", 0.1941, 0.6954, 0.6731], ["Bi", "2i", 0.3322, 0.1262, 0.5102], ["Bi", "2i", 0.4352, 0.7892, 0.0837], ["P", "2i", 0.0475, 0.2684, 0.7581], ["P", "2i", 0.3456, 0.3982, 0.2576], ["O", "2i", 0.0477, 0.7891, 0.4142], ["O", "2i", 0.1228, 0.8269, 0.1556], ["O", "2i", 0.1288, 0.261, 0.2782], ["O", "2i", 0.1493, 0.5005, 0.8333], ["O", "2i", 0.2123, 0.1779, 0.76], ["O", "2i", 0.3226, 0.9057, 0.9011], ["O", "2i", 0.353, 0.3261, 0.0844], ["O", "2i", 0.3737, 0.6196, 0.314], ["O", "2i", 0.4449, 0.9702, 0.6343], ["O", "2i", 0.4805, 0.6218, 0.6457]], "relaxed_in": "r²SCAN", "starting_structure": "a measured one from the Crystallography Open Database"}, "values": {"host_band_gap_eV": 4.93, "stable_charges": null, "transition_levels": [{"charges": "+2/0", "above_valence_band_eV": 2.63, "below_conduction_band_eV": 2.3}, {"charges": "0/-2", "above_valence_band_eV": null, "below_conduction_band_eV": null}]}, "ground_state": {"method": "r²SCAN", "program": "our DFT code", "energy_above_hull_meV_per_atom": 0, "magnetic_order": "none"}, "notes_on_the_results": {"notes": ["Charges from +2 to −2 were calculated, in a supercell of 93 atoms whose images lie 10.1 Å apart. There, at one mean-value k-point, away from Γ, VASP relaxed 13 defect structures with PBEsol, and then, with r²SCAN, the best at each charge that the defect held. A relaxation stops, often at its first step in the second functional, once it is predicted to gain under 4 meV more in the first or 8 meV in the second, and that gain is counted. One that runs out of steps may have up to 50 meV left. The size correction (after Kumagai and Oba) uses a static permittivity of 17 to 58 by axis. Of three sites it is on the one that is lowest at a charge of +2, by 0.92 and 1.73 eV in PBEsol. Its other charges were started only there, and on another site its levels may differ. Of the ten sites that O has, only three were calculated.", "VASP then ran HSE06 on five of the defect's structures and on the perfect cell, with the atoms held. Those are the states that were stable in r²SCAN or might become so, and the hybrid hasn't tested any other charge. The valence-band top is the perfect cell's highest level, moved by r²SCAN's step from its k-point to the true top, and the gap of 4.9 eV is HSE06's by our DFT code. These values leave out spin–orbit coupling, which narrows the ground state's gap by 0.55 eV.", "The study in r²SCAN has these doubts. At a charge of −2, but for the move of the conduction-band bottom to HSE06's, electrons are bound hardly more deeply than in the perfect crystal, if at all, and may lie on the host. So that charge isn't counted. Whether a charge more negative than 0 is stable isn't known, since that turns on an energy that this method can't give. The hybrid ran only on its structures, so a level beside a charge of −2 isn't settled here either.", "As the Fermi level rises through the gap, the defect's charge seems to go from +2 to 0, then −2. (+2/0) lies 2.63 eV above the valence-band top and 2.30 eV below the conduction-band bottom. It takes more than one electron at once (negative U), and there the charge +1 lies 0.11 eV higher. (0/−2) isn't settled, and came out 4.26 eV above the valence-band top and 0.67 eV below the conduction-band bottom. It takes more than one electron at once (negative U), and there the charge −1 lies 0.14 eV higher.", "Counting from the valence-band top, the study from r²SCAN's energies, in the same gap, has (+2/0) at 2.65 eV; (0/−2) at 4.28 eV. Not all of that study's levels are settled.", "At a charge of +2, its 3 nearest Bi (at first 2.12 to 2.35 Å away) move about 0.45 Å outwards. At a charge of 0, its 3 nearest Bi (at first 2.12 to 2.35 Å away) move by up to 0.3 Å outwards and 0.3 Å inwards. At a charge of −2, its 3 nearest Bi (at first 2.12 to 2.35 Å away) move by up to 0.1 Å outwards and 0.3 Å inwards.", "The remaining notes are on the crystal's structure and ground state.", "Without spin–orbit coupling, a wide gap in r²SCAN of an oxide of Bi is typically within about 10% of the measured edge of absorption."]}, "run_times": {"this_property": ["Our DFT code, r²SCAN single point (31 atoms, 24 k-points): 7 s on 16 vCPUs (AMD EPYC).", "Our DFT code, HSE06 single point with band energies (31 atoms, 18 k-points, bands at 4 k-points): 3.6 min on 16 vCPUs (AMD EPYC).", "Our DFT code, r²SCAN single point with band energies (31 atoms, 60 k-points, bands at 4 k-points): 19 s on 16 vCPUs (AMD EPYC).", "Our DFT code, r²SCAN DFPT Γ-point phonons, permittivity and Born charges with their ground state (31 atoms, 24 k-points, further k-points of its own for the field's response): 2.0 min on 16 vCPUs (AMD EPYC).", "pydefect, finite-size charge corrections, 19 runs: 2 to 5 s each on 4 vCPUs (AMD EPYC), summing to 59 s.", "Its runs, timed or not, include those on the perfect crystal, and the semilocal search for the defect's structures."]}}